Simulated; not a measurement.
{"formula": "La3MoO7", "space_group": "Pmn2_1", "property": "a calculation that gave no result", "of": {"calculation": "a core-hole calculation", "settings": {"element": "O", "functional": "hse06"}}, "method": {"name": "a core-hole calculation in HSE06, for the crystal as relaxed in r²SCAN+U (U = 2.7 eV on Mo)", "program": "dft"}, "notes": ["The remaining notes are on the crystal's structure and ground state.", "The gap in r²SCAN+U may be too narrow, but a U on Mo or W can also open a gap in a crystal that is really a metal.", "r²SCAN+U can choose the wrong magnetic order, or give one to a crystal that really has none.", "A U can give moments to a compound with one d electron that really has none, as it does the metal SrVO₃, and VO₂, whose ions really pair.", "With a U, an order of the d orbitals can distort a crystal far more than it really does."], "caution": "The crystal's structure or ground state is in some doubt; see the notes after the results.", "structure": {"cell": {"a": 11.149, "b": 7.716, "c": 7.625}, "sites": [["La", "2a", 0, 0.2414, 0], ["La", "2a", 0, 0.7419, 0.0624], ["La", "4b", 0.2216, 0.499, 0.73], ["La", "4b", 0.2244, 0.9982, 0.3407], ["Mo", "2a", 0, 0.2534, 0.5319], ["Mo", "2a", 0, 0.7527, 0.5366], ["O", "2a", 0, 0.0043, 0.4631], ["O", "2a", 0, 0.5037, 0.6081], ["O", "4b", 0.12, 0.7139, 0.344], ["O", "4b", 0.1214, 0.2148, 0.7324], ["O", "4b", 0.1259, 0.7906, 0.7065], ["O", "4b", 0.1311, 0.4956, 0.0109], ["O", "4b", 0.1316, 0.9974, 0.0641], ["O", "4b", 0.1336, 0.2922, 0.3842]], "relaxed_in": "r²SCAN+U (U = 2.7 eV on Mo)", "starting_structure": "a calculated one from the Materials Project"}, "ground_state": {"method": "r²SCAN+U", "program": "dft", "energy_above_hull_meV_per_atom": 6, "magnetic_order": "ferromagnetic", "kind_of_order_is_decided_in_this_method": false}, "notes_on_the_results": {"notes": ["The DFT code gave no binding energy, since with the hole the supercell's moments or occupations changed by more than it allows for a hole.", "The remaining notes are on the crystal's structure and ground state.", "The crystal's relaxation began in space group Pnma with 44 atoms in the primitive cell, and didn't keep that symmetry.", "The crystal lies 6 meV per atom above another structure of this formula, one from the Materials Project in space group P2_12_12_1.", "The magnetic order is undecided, since the lowest states are too close to rank with confidence.", "The gap depends on the order: in r²SCAN+U and on the same k-points, another state, with opposed spins and no net moment, has a gap that is 0.10 eV wider."]}, "run_times": {"this_calculation": ["HSE06 single point (44 atoms, 16 k-points, spin-polarised): 62 min on 16 vCPUs (AMD EPYC).", "PBEsol+U DFPT permittivity and Born charges with their ground state (44 atoms, 36 k-points, 144-point k-mesh for the field's response in a reduced basis, spin-polarised): 15 min on 32 vCPUs (AMD EPYC).", "pydefect, image-charge correction: 2 s on 4 vCPUs (AMD EPYC).", "HSE06 ΔSCF core-level binding energy from a ground state and a core-hole run (88 atoms, 8 k-points, spin-polarised): 2.4 h on 32 vCPUs (Intel Xeon).", "HSE06 ΔSCF core-level binding energy from a ground state and a core-hole run, with its final state rejected (88 atoms, 8 k-points, spin-polarised): 3.1 h on 32 vCPUs (Intel Xeon).", "Together these used 201 vCPU-hours."]}}